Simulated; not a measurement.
{"formula": "RbFeSi3O8", "space_group": "P-1", "property": "effective masses", "method": {"name": "r²SCAN+U without spin–orbit coupling or phonons, as the bare bands' conductivity masses, averaged over each edge's carriers at 300 K", "program": "The DFT code and BoltzTraP2 26.3.1"}, "notes": ["A carrier's mass is the harmonic mean over directions.", "The distance to the next band is the least at one k-point, among the states within 0.1 eV of the edge.", "The moments are held in their order, which a real crystal may have lost at 300 K. Another order, even of nearly the same energy, can halve or double a heavy mass.", "Values are capped at 50 mₑ. A heavier mass is only rough, and the interpolation's noise can make it far too light.", "These masses can depend strongly on the U, and with the same U two codes differed by a quarter in one of our tests. Real carriers in such a crystal may hop as small polarons, which are left out.", "Coordinates of k are in the reciprocal axes of the conventional cell.", "The remaining notes are on the crystal's structure and ground state.", "In our tests on oxides, the gap in r²SCAN with a U missed measured ones by 0.5 eV on average, and was about as often too wide as too narrow.", "r²SCAN+U can choose the wrong magnetic order, or give one to a crystal that really has none."], "caution": "Some of these results are doubtful; see the notes after them.", "structure": {"cell": {"a": 7.414, "b": 7.754, "c": 8.174, "alpha": 111.39, "beta": 104.67, "gamma": 104.43}, "sites": [["Rb", "2i", 0.1398, 0.2941, 0.2821], ["Fe", "2i", 0.208, 0.8137, 0.201], ["Si", "2i", 0.2441, 0.1942, 0.8287], ["Si", "2i", 0.3343, 0.5932, 0.8411], ["Si", "2i", 0.3522, 0.8283, 0.6067], ["O", "2i", 0.0343, 0.1449, 0.8561], ["O", "2i", 0.2051, 0.6484, 0.967], ["O", "2i", 0.2554, 0.7171, 0.3782], ["O", "2i", 0.2501, -0.0122, 0.6873], ["O", "2i", 0.2782, 0.3516, 0.7398], ["O", "2i", 0.2806, 0.6495, 0.6665], ["O", "2i", 0.4065, 0.0683, 0.3037], ["O", "2i", 0.4239, 0.2938, 0.0374]], "relaxed_in": "r²SCAN+U (U = 2.5 eV on Fe)", "starting_structure": "a guess, made by putting other elements into another crystal's structure, and relaxing or resizing it with learned potentials"}, "values": {"electron_mass_mₑ": "over 50", "electron_masses_by_direction_mₑ": {"at 8° from a": "over 50", "at 23° from b": "over 50", "at 8° from the normal to the ab plane": "over 50"}, "electron_density_of_states_mass_mₑ": 25, "effective_density_of_conduction_states_at_300_K_per_cm3": 3.2e+21, "conduction_bottom_at": "zone-boundary point k = (0.5, 0, −0.5)", "distance_to_the_next_conduction_band_of_its_spin_eV": 0.05, "hole_mass_mₑ": 11, "hole_masses_by_direction_mₑ": {"at 3° from c": 5.0, "at 20° from [1−10]": 18, "at 14° from the normal to the ac plane": 44}, "hole_density_of_states_mass_mₑ": 11, "effective_density_of_valence_states_at_300_K_per_cm3": 8.7e+20, "valence_top_at": "Γ", "distance_to_the_next_valence_band_of_its_spin_eV": 0.08}, "ground_state": {"method": "r²SCAN+U", "program": "dft", "energy_above_hull_meV_per_atom": 0, "magnetic_order": "antiferromagnetic"}, "notes_on_the_results": {"notes": ["Electrons, whose edge lies at the zone-boundary point k = (0.5, 0, −0.5): 160 mₑ at 8° from a, 390 at 23° from b and 1300 at 8° from the normal to the ab plane, with a harmonic mean of 310. Their density-of-states mass, with all bands and valleys, is 25.4 mₑ. At the edge's own wavevector, the next band of its spin lies 0.07 eV higher. Among the states within 0.1 eV of the edge, that vertical distance falls to about 0.05 eV."], "on_the_method": {"known_error": "We have no test on magnets or on bands as narrow as its electrons' and holes', whose masses depend strongly on the functional and the U, and whose real carriers often hop as small polarons."}}, "run_times": {"this_property": ["r²SCAN+U single point with band energies, 5 runs (26 atoms, 120 k-points, spin-polarised): from 77 s (bands at 1 k-point) to 4.0 min (bands at 320 k-points) on 16 vCPUs (Intel Xeon), summing to 13 min.", "BoltzTraP2, band interpolation and Boltzmann transport (26 atoms, 16 bands, 338 irreducible k-points): 5 s on 4 vCPUs (AMD EPYC).", "Together these used 3.6 vCPU-hours."]}}